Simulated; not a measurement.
{"formula": "Ba3P2S8", "space_group": "P2_1/c", "property": "band gap", "method": {"name": "HSE06, without phonons or spin–orbit coupling, but for the values that name the coupling", "program": "dft", "known_error": "In our tests on 150 semiconductors to which it gave 1 to 4 eV, HSE06 missed the measured gap by 0.3 eV on average, and was up to about 1 eV too narrow in ionic ones."}, "structure": {"cell": {"a": 17.304, "b": 6.592, "c": 11.683, "beta": 90.25}, "sites": [["Ba", "4e", 0.0731, 0.009, 0.341], ["Ba", "4e", 0.2517, 0.0487, 0.0226], ["Ba", "4e", 0.427, 0.5121, 0.1698], ["P", "4e", 0.1398, 0.5357, 0.1613], ["P", "4e", 0.3607, 0.0181, 0.3291], ["S", "4e", 0.0791, 0.7261, 0.5939], ["S", "4e", 0.0918, 0.2263, 0.5969], ["S", "4e", 0.1188, 0.5341, 0.333], ["S", "4e", 0.2502, 0.5628, 0.1058], ["S", "4e", 0.2499, 0.1077, 0.3021], ["S", "4e", 0.3822, 0.7467, 0.4059], ["S", "4e", 0.4147, 0.0099, 0.1729], ["S", "4e", 0.415, 0.2365, 0.4246]], "relaxed_in": "r²SCAN+rVV10", "starting_structure": "a calculated one from the Materials Project"}, "values": {"band_gap_eV": 3.22, "gap_type": "direct", "valence_top_at": "Γ", "conduction_bottom_at": "Γ", "least_direct_gap_eV": 3.22, "band_gap_with_spin_orbit_eV": 3.22}, "ground_state": {"method": "r²SCAN+rVV10", "program": "dft", "energy_above_hull_meV_per_atom": 0, "band_gap_eV": 2.52, "magnetic_order": "none"}, "notes_on_the_results": {"notes": ["Spin–orbit coupling doesn't change the gap in r²SCAN on this structure, and so is taken not to change HSE06's."]}, "run_times": {"this_property": ["HSE06 single point with band energies (52 atoms, 4 k-points, bands at 6 k-points): 71 s on 32 vCPUs (AMD EPYC).", "r²SCAN single point, 2 runs (52 atoms): 14 s (8 k-points) and 39 s (36 k-points) on 16 vCPUs (AMD EPYC).", "r²SCAN single point with band energies, 2 runs (52 atoms, 8 k-points): 17 s (bands at 5 k-points) and 42 s (bands at 28 k-points) on 16 vCPUs (AMD EPYC).", "r²SCAN+SOC single point with band energies (52 atoms, 8 k-points, with a search for the band edges over many further k-points): 89 s on 16 vCPUs (AMD EPYC).", "Together these used 91 vCPU-minutes.", "Of these, the runs added for a study of the band edges with spin–orbit coupling (methods run: r²SCAN, r²SCAN+SOC) used 54 vCPU-minutes.", "A calculation may also rest on runs that weren't added for it."]}}